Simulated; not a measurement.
{"formula": "NiMoO4", "space_group": "C2/m", "property": "lattice thermal conductivity", "of": {"temperature_K": 300}, "method": {"name": "the phonons' Boltzmann equation with three-phonon, four-phonon and isotope scattering but none by spins, and wave-like tunnelling between branches, on forces from r²SCAN+U", "program": "The DFT code, phono3py 4.13 and FourPhonon 1.3, with our own scripts for the force constants", "known_error": "In our test of r²SCAN near 300 K on 44 crystals that are bonded in three dimensions, it lay typically 13% above single crystals' measured values and 50% above polycrystals', and one in ten was off by a factor of 2. None of those was a metal or a magnet, or held hydrogen."}, "notes": ["The crystal is taken as perfectly ordered, and any mixing of its elements on one kind of site, as in a solid solution, would usually lower the conductivity, and greatly if their masses differ widely.", "The conductivity is a mean over directions, for the perfect lattice as it is at 0 K, whether or not that survives to this temperature.", "The force constants were fitted to the forces in 70 randomly displaced supercells, with Born charges found by perturbation theory with PBEsol+U, on the crystal as relaxed in that.", "The forces are those of the ferromagnetic state that was calculated, at 0 K. Heat that the spins carry is left out, and so is their scattering of phonons. That scattering would lower the lattice's part, above all where the spins are disordered. In our test at 300 K, MnF₂, MnO and MnTe, and NiO and Fe₂O₃ with a U, came out at 0.7 to 1.4 times their measured conductivities, but Cr₂O₃ at 3.4 times.", "The strongest bonds set the cubic forces' share, which says little of a loosely held atom.", "The carriers' medians are weighted by the heat that each mode carries, and that of the free path needn't be the product of the other two. These medians follow whichever modes still carry the heat, so more scattering can raise them.", "Branches are counted from the lowest at each wavevector.", "The phonons' mesh has 250 wavevectors, and a listed mode's share of the heat is that of all its equivalent wavevectors together. The modes nearest Γ also stand for the longer waves that the mesh misses, so their shares, and those of the lowest frequencies, depend on the mesh.", "Tunnelling between branches is in the conductivity, and is left out of the shares of the heat and of the medians. Tunnelling isn't calculated again for any figure in grains, with one isotope or without four-phonon scattering.", "The grains' walls are taken to scatter every phonon.", "The heat capacity and the diffusivity too are the vibrations' alone.", "Wavevectors q are in the reciprocal axes of the conventional cell.", "The remaining notes are on the crystal's structure and ground state.", "In our tests on oxides of divalent Mn or Ni, the gap in r²SCAN with a U was mostly too narrow, by up to 1.8 eV.", "r²SCAN+U can choose the wrong magnetic order, or give one to a crystal that really has none."], "caution": "The crystal's structure or ground state is in some doubt; see the notes after the results.", "values": {"conductivity_W_per_m_K": 5.0, "conductivity_by_axis_W_per_m_K": {"a": 5.2, "b": 4.3, "c": 5.6}, "isotopically_pure_conductivity_W_per_m_K": 5.1, "conductivity_in_100_nm_grains_W_per_m_K": 3.4, "lattice_thermal_diffusivity_mm2_per_s": 2.0, "isochoric_heat_capacity_MJ_per_m3_K": 2.5, "heat_carriers": {"median_free_path_nm": 45, "median_speed_km_per_s": 3.1, "median_lifetime_ps": 11, "percent_of_heat_capacity_that_carries_half_the_heat": 0.61}, "frequency_below_which_heat_is_carried_cm-1": {"50%": 64, "90%": 182}, "percent_of_heat_by_frequency_cm-1": {"0 to 50": 38, "50 to 100": 41, "100 to 150": 9, "150 to 200": 3, "200 to 250": 3, "250 to 300": 1, "over 300": 4}, "percent_of_heat_by_branch": {"1": 37, "2": 21, "3": 22, "4": 2, "5": 1, "6": 1, "7 to 72": 16}, "modes_that_carry_the_most_heat": [{"branch": 1, "at": "q = (1/5, 0, 0)", "equivalent_wavevectors": 2, "frequency_cm-1": 23, "speed_km_per_s": 3.2, "lifetime_ps": 160, "percent_of_heat": 6.3}, {"branch": 2, "at": "q = (1/5, 1/5, 0)", "equivalent_wavevectors": 4, "frequency_cm-1": 31, "speed_km_per_s": 2.8, "lifetime_ps": 59, "percent_of_heat": 3.4}, {"branch": 1, "at": "q = (1/5, 1/5, 0)", "equivalent_wavevectors": 4, "frequency_cm-1": 30, "speed_km_per_s": 2.7, "lifetime_ps": 60, "percent_of_heat": 3.1}, {"branch": 3, "at": "q = (1/5, 1/5, −1/5)", "equivalent_wavevectors": 4, "frequency_cm-1": 78, "speed_km_per_s": 5.8, "lifetime_ps": 11, "percent_of_heat": 2.8}, {"branch": 3, "at": "q = (0, 0, 1/5)", "equivalent_wavevectors": 2, "frequency_cm-1": 67, "speed_km_per_s": 6.7, "lifetime_ps": 12, "percent_of_heat": 2.6}, {"branch": 1, "at": "q = (0, 1/5, 0)", "equivalent_wavevectors": 2, "frequency_cm-1": 21, "speed_km_per_s": 2.8, "lifetime_ps": 78, "percent_of_heat": 2.6}, {"branch": 3, "at": "q = (1/5, 0, −1/5)", "equivalent_wavevectors": 2, "frequency_cm-1": 66, "speed_km_per_s": 6.7, "lifetime_ps": 12, "percent_of_heat": 2.5}, {"branch": 3, "at": "q = (1/5, 0, 0)", "equivalent_wavevectors": 2, "frequency_cm-1": 47, "speed_km_per_s": 6.0, "lifetime_ps": 17, "percent_of_heat": 2.5}], "heat_capacity_weighted_anharmonic_linewidth_percent_of_frequency": 2.1, "cubic_forces_at_classical_thermal_displacements_percent_of_harmonic": 14, "four_phonon_percent_of_heat_carrying_phonons_scattering": 8, "tunnelling_percent_of_conductivity": 9}, "structure": {"cell": {"a": 9.611, "b": 8.794, "c": 7.649, "beta": 114.04}, "sites": [["Ni", "4g", 0, 0.1856, 0], ["Ni", "4i", 0.1852, 0, 0.3426], ["Mo", "4h", 0, 0.2188, 0.5], ["Mo", "4i", 0.2194, 0, 0.8619], ["O", "4i", 0.1504, 0, 0.0604], ["O", "4i", 0.1529, 0, 0.5888], ["O", "8j", 0.0012, 0.1514, 0.7368], ["O", "8j", 0.1559, 0.3381, 0.5793], ["O", "8j", 0.1612, 0.3443, 0.0783]], "relaxed_in": "r²SCAN+U (U = 2.4 eV on Ni and 2.7 eV on Mo)", "starting_structure": "a calculated one from the Materials Project"}, "ground_state": {"method": "r²SCAN+U", "program": "dft", "energy_above_hull_meV_per_atom": 0, "magnetic_order": "ferromagnetic", "kind_of_order_is_decided_in_this_method": false}, "notes_on_the_results": {"notes": ["The conductivity would be 8% higher without four-phonon scattering, and unchanged in the relaxation-time approximation.", "Our own correction for the longest sound waves, which phono3py's mesh samples poorly, gives 16% of the conductivity.", "A separate calculation of its harmonic spectrum, by frozen waves, found no imaginary mode at its own wavevectors.", "The remaining notes are on the crystal's structure and ground state.", "The magnetic order is undecided, since the lowest states are too close to rank with confidence.", "The gap depends on the order: in r²SCAN+U and on the same k-points, another state, with opposed spins and no net moment, has a gap that is 0.14 eV wider."]}, "run_times": {"this_property": ["Drawing of randomly displaced supercells: 2 s on 4 vCPUs (AMD EPYC).", "r²SCAN+U single point, 74 runs (spin-polarised): from 20 s (72 atoms, 4 k-points) to 2.0 min (120 atoms, 2×2×2 k-mesh) on 16 vCPUs (AMD EPYC), summing to 55 min.", "PBEsol+U single point (24 atoms, 36 k-points, spin-polarised): 15 s on 4 vCPUs (AMD EPYC).", "PBEsol+U single point (24 atoms, 144 k-points, spin-polarised): 18 s on 16 vCPUs (AMD EPYC).", "PBEsol+U relaxation (24 atoms, 36 k-points, spin-polarised, 6 steps): 14 s on 16 vCPUs (AMD EPYC).", "PBEsol+U single point with band energies, 3 runs (24 atoms, 144 k-points, spin-polarised): from 23 s (bands at 79 k-points) to 29 s (bands at 63 k-points) on 16 vCPUs (AMD EPYC), summing to 75 s.", "PBEsol+U DFPT permittivity and Born charges with their ground state (24 atoms, 36 k-points, 4×4×4 k-mesh for the field's response in a reduced basis, spin-polarised): 3.9 min on 16 vCPUs (AMD EPYC).", "phono3py and FourPhonon, phonon Boltzmann transport with three-phonon scattering and randomly sampled four-phonon processes, after a fit of force constants to given forces (24 atoms, 250 three-phonon q-points): 7.3 min on 16 vCPUs (AMD EPYC).", "Together these used 18 vCPU-hours."]}}